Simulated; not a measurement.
{"formula": "Ti6InSb", "space_group": "Pm-3", "property": "electric field gradients and quadrupole couplings", "method": {"name": "r²SCAN", "program": "dft", "known_error": "In our tests on 74 crystals, none a known magnet or with a U, 83 quadrupole couplings lay typically 10% from the measured ones, but small ones can be far off, and in four salts with nearly degenerate d orbitals Fe's Mössbauer splittings were mostly 1.6 to 3 times too large."}, "notes": ["The gradients are for atoms at rest. Vzz is the tensor's principal value of largest size. A coupling is the size of eQVzz/h, for the isotope's tabulated quadrupole moment Q (Stone, IAEA, INDC(NDS)-0833, 2021).", "Spin–orbit coupling is left out, which can move the gradients at and beside In and Sb. In our tests it moved some heavy elements' by next to nothing, and Bi's in Bi₂Se₃ by over half.", "The gradients are those of the magnetic state, whose order, uneven filling of the orbitals or slight distortion can give a site a gradient or an asymmetry that the structure's symmetry forbids. Where it makes a site's atoms differ, the largest is given. An NQR line leaves out the hyperfine field of that order, which would split it.", "The remaining notes are on the crystal's structure and ground state.", "r²SCAN can give a metal moments that are too large, or that the real one lacks, and can choose the wrong order."], "values": {"sites": {"Ti": {"Vzz_1e21_V_per_m2": 1.63, "asymmetry": 0.19, "Vzz_axis": "along ⟨100⟩", "isotope": "49Ti", "quadrupole_coupling_size_MHz": 9.75, "highest_NQR_line_MHz": 2.08}, "In": {"Vzz_1e21_V_per_m2": 0.0}, "Sb": {"Vzz_1e21_V_per_m2": 0.0}}}, "structure": {"cell": {"a": 5.265}, "sites": [["Ti", "6f", 0.2491, 0, 0.5], ["In", "1a", 0, 0, 0], ["Sb", "1b", 0.5, 0.5, 0.5]], "relaxed_in": "r²SCAN", "starting_structure": "a calculated one from the Open Quantum Materials Database"}, "ground_state": {"method": "r²SCAN", "program": "dft", "energy_above_hull_meV_per_atom": 1, "magnetic_order": "ferromagnetic"}, "run_times": {"this_property": ["r²SCAN single point with electric field gradients, 2 runs (8 atoms, spin-polarised): 2.1 min (1,372 k-points) and 3.3 min (2,662 k-points) on 16 vCPUs (AMD EPYC)."]}}